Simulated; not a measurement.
{"formula": "Sr2RhAu3In4", "space_group": "P-4m2", "property": "orbital make-up of the electronic states", "method": {"name": "r²SCAN, with Löwdin's projections of the states", "program": "our DFT code", "known_error": "In our tests on 61 crystals, our DFT code and VASP agreed within 0.05 eV on a centre and 1 point on a share nine times in ten, but another choice of orbitals often changes a share by 10 to 60% of itself, and typically moves a centre by 0.1 eV, or by 0.3 for an early metal's d and 0.7 for a metal's p."}, "notes": ["Our DFT code projects the states on free atoms' orbitals, made orthogonal by Löwdin's method, and our own script averages over energy, so counts and shares are approximate.", "A shell's centre is the mean energy of the middle 80% of its filled states, over all its element's atoms, and its marks are the means around their 10% and 90% points. Its count includes its share of the bonds, so a formally empty shell has one too.", "Energies are from the Fermi level, and states are counted down to −12 eV, or −17 for In 5s and In 5p. A shell may have gaps between its marks, so its centre is a mean and needn't be a level. Weight in a distant band can pull a mark far out, and the centre too.", "Densities of states are of both spins, and are converged to about 5%, except beside narrow peaks and in dips. Those at the Fermi level are averaged over about 0.1 eV, so beside a steep edge they take in its tail.", "The rest of the states lies in shells that aren't named, such as most elements' outer s, or in no orbital, as between the atoms. Most metals' empty p shells aren't projected on, so their neighbours' counts and shares take in part of that weight.", "The empty d shell of Sr is projected on for the shares, and not for the counts.", "The d shell of Sr is wide enough to take in part of the neighbours' states, so its weight at the Fermi level can be too high.", "These states are calculated without spin–orbit coupling, which would split Au 5d and In 5p."], "structure": {"cell": {"a": 4.581, "c": 11.539}, "sites": [["Sr", "2g", 0, 0.5, 0.2421], ["Rh", "1a", 0, 0, 0], ["Au", "1b", 0.5, 0.5, 0], ["Au", "2g", 0, 0.5, 0.6425], ["In", "1c", 0.5, 0.5, 0.5], ["In", "1d", 0, 0, 0.5], ["In", "2g", 0, 0.5, 0.8782]], "relaxed_in": "r²SCAN", "starting_structure": "a calculated one from the Alexandria database"}, "values": {"filled_shells": {"Rh 4d": {"electrons_per_atom": 8.6, "centre_eV": -1.82, "lower_mark_eV": -3.1, "upper_mark_eV": -0.8}, "Au 5d": {"electrons_per_atom": 9.6, "centre_eV": -4.9, "lower_mark_eV": -5.7, "upper_mark_eV": -3.9}, "In 5s": {"electrons_per_atom": 1.4, "centre_eV": -5.67, "lower_mark_eV": -8.2, "upper_mark_eV": -1.5}, "In 5p": {"electrons_per_atom": 2.4, "centre_eV": -2.77, "lower_mark_eV": -6.3, "upper_mark_eV": -0.4}}, "states_at_the_fermi_level_per_eV_per_atom": 0.49, "mean_states_per_eV_per_atom_in_ranges_from_the_fermi_level": {"−1.5 to 0 eV": 0.53, "−0.3 to 0 eV": 0.53, "0 to 0.3 eV": 0.47, "0 to 1.5 eV": 0.42}, "shares_at_the_fermi_level_percent": {"In 5p": 42, "Rh 4d": 20, "Sr 4d": 17, "Au 5d": 6, "In 5s": 4, "the rest": 11}, "states_at_the_fermi_level_per_eV_per_atom_of_its_element": {"Sr 4d": 0.43, "Rh 4d": 0.98, "Au 5d": 0.097, "In 5s": 0.054, "In 5p": 0.51}}, "ground_state": {"method": "r²SCAN", "program": "our DFT code", "energy_above_hull_meV_per_atom": 68, "magnetic_order": "none"}, "notes_on_the_results": {"notes": ["Within 1.5 eV of the Fermi level the density of states, per eV and atom and averaged over about 0.1 eV, is highest (0.72) at the lower end of that range. Within 1.5 eV of the Fermi level it is lowest (0.32) at the upper end of that range."]}, "run_times": {"this_property": ["Our DFT code, r²SCAN single point with density of states, 2 runs (10 atoms, 192 k-points, 1,176-point k-mesh for the density of states): 25 to 28 s each on 16 vCPUs (AMD EPYC).", "Of these, the runs added for the analysis of the shells (methods run: r²SCAN) used 7.5 vCPU-minutes.", "Of these, the runs added for the analysis of the Fermi level (methods run: r²SCAN) used 6.7 vCPU-minutes.", "A calculation may also rest on runs that weren't added for it."]}}